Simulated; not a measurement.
{"formula": "Fe2Ni6Rh", "space_group": "C2/m", "property": "magnetic moments under pressure", "method": {"name": "r²SCAN, from cells of slightly less and more volume with the shape and atoms relaxed, at 0 K", "program": "dft", "known_error": "In our tests of r²SCAN on three strongly magnetic metals, the net moment's fall with pressure was within 12% of the measured one in two of them, but three times too small in YFe₂, and in 29 crystals whose d ln m/d ln V was 1 or more, another meta-GGA found no magnetic order in half, and typically differed by a factor of two in the rest."}, "notes": ["The remaining notes are on the crystal's structure and ground state.", "r²SCAN puts the magnetic metals Cr, Fe and Co too low in energy beside many of their compounds, so one that has been made can seem unstable, most of all where that element is among its competing phases.", "r²SCAN can give a metal moments that are too large, or that the real one lacks, and can choose the wrong order."], "caution": "The crystal's structure or ground state is in some doubt; see the notes after the results.", "structure": {"cell": {"a": 8.013, "b": 3.548, "c": 7.552, "beta": 109.14}, "sites": [["Fe", "4i", 0.3276, 0, 0.7699], ["Ni", "4i", 0.0005, 0, 0.6616], ["Ni", "4i", 0.3344, 0, 0.1152], ["Ni", "4i", 0.3349, 0, 0.4475], ["Rh", "2a", 0, 0, 0]], "relaxed_in": "r²SCAN", "starting_structure": "a calculated one from the Alexandria database"}, "values": {"log_moment_slope_with_log_volume": 0.49, "hydrostatic_bulk_modulus_GPa": 214}, "ground_state": {"method": "r²SCAN", "program": "dft", "energy_above_hull_meV_per_atom": 38, "magnetic_order": "ferromagnetic"}, "notes_on_the_results": {"notes": ["With 2% less and more volume (steps of 0.02 in ln V), and the shape and atoms relaxed, in the same magnetic order, the pressure changes by +4.48 and −4.06 GPa, which is a bulk modulus of 214 GPa. Each 1% of volume changes a by 0.34%, b by 0.34% and c by 0.33%, and the angles too.", "The integral of the spin density's size, which is 1.46 μB per atom, changes by −0.96% when squeezed and by +0.99% when stretched, so d ln m/d ln V is 0.49. The net moment changes by −0.078 and +0.085 μB per formula unit.", "The remaining notes are on the crystal's structure and ground state.", "The ground state leaves out spin–orbit coupling, which is strong on Rh, and can change or remove the moments, and with them the order and any gap."]}, "run_times": {"this_property": ["r²SCAN relaxation in a fixed cell, 7 runs (9 atoms, 864 k-points, spin-polarised): from 25 s (3 steps) to 71 s (2 steps) on 16 vCPUs, summing to 5.1 min."]}}